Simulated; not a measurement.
{"material": "YSb on ZnSe(001)", "family": "semiconductors under one contact", "design": {"semiconductor": "ZnSe", "face": "(001)", "contact": "YSb"}, "name": "YSb on ZnSe(001)", "semiconductor": "ZnSe", "semiconductor_face": "(001)", "contact": "YSb", "contact_structure": "rock salt", "contact_space_group": "Fm-3m", "spin": "none, so any magnetic order is left out", "terminating_element": null, "segregated_element": null, "method": "Periodic cells of alternating semiconductor and contact, each with two interfaces and its own orientation of the contact, which takes the strain. The learned potential PET-MAD chose each cell's endings and arrangement. Our DFT code then relaxed all but the semiconductor's middle in r²SCAN (PAW, 480 eV). A barrier joins r²SCAN's Fermi level to the bulk's HSE06 band edges through the electrostatic potential in that middle, with spin–orbit coupling in the valence edge. It and the interface energy are means of the cell's two interfaces. The interface energy is against the bulk semiconductor and the strained contact, whose strain energy is the learned potential's, at the chemical potentials given, and against the pure element for any added atoms. A relaxation has settled once its forces are under 0.12 eV/Å and the next step promises under 0.03 eV, or once they are under 0.35 eV/Å and two steps have gained under 0.03 eV.", "check_against_measurements": {"summary": "The calculated electron barriers were compared with 84 published values, for cleanly laid metals and a few silicides on 16 semiconductors, and their difference between two semiconductors under one contact was 0.42 eV off (root mean square), or 0.38 eV without two partly finished cases. Diamond, SiC, GaN and ZnO were then set aside, as their barriers had been 0.6 to 1.2 eV off in separate checks of changing the contact, and on the other eleven it was 0.30 eV off, against 0.58 eV for predicting none, with barriers that were 0.16 eV too low on average, and nearly 0.4 eV on ZnS, ZnTe and CdTe. The difference between two contacts on one III–V crystal was worse than predicting none, and so was that between two nitrides or other such compounds on Si or Ge. On Ge, counting a later comparison, six of the seven contacts that were calculated under 0.35 eV measure 0.49 to 0.60. The ordered alloys, InAs, GaSb, AlSb, AlP, BP, BAs, BeTe, CdSe, the polar faces of CdS, compound contacts on any of these but Si and Ge, hole barriers, interface energies and the effect of changing the face are unchecked.", "properties": {"electron barrier": {"bar": "missed, with an error in a change of 0.42 eV, against a bar of 0.40 and 1.50 for predicting no change, once two partly finished cases are counted", "least_change_taken_as_resolved": "0.45 eV"}}, "failed": {"a barrier's change between two contacts on one III–V crystal": "an error in a change of 0.22 eV, against a bar of 0.40 and 0.17 for predicting no change", "a barrier's change between two nitrides or other such compounds on Si or Ge": "an error in a change of 0.36 eV, against a bar of 0.40 and 0.26 for predicting no change"}}, "notes": ["every interface is clean and at 0 K; the search lets the outer 3 to 4 Å of each crystal mix, which for a reactive metal can take up most or all of the contact, as that may be only 11 Å thick", "the search is short and can miss the lowest arrangement, and the barriers have no image lowering or band bending", "the k-mesh is shifted to leave out the zone's centre, so states at a band's very edge aren't sampled; a negative barrier means that the Fermi level lies in the band, and its size is rough", "VASP supplied the band edges' small steps from the k-mesh to the true extrema, and the spin–orbit shift"], "caution": "Some of these results are doubtful; see the notes after them.", "electron_barrier_eV": -0.11, "hole_barrier_eV": 2.4, "hse06_band_gap_eV": 2.29, "interface_energy_J_per_m2": -0.33, "values_are": "means over the cells", "cells_without_a_result": 0, "barrier_standard_error_eV": 0.21, "barrier_standard_error_is": "from the difference between a cell's two interfaces", "chemical_potentials_against_the_elements_eV": {"Zn": -0.85, "Se": -0.85, "Y": -1.42, "Sb": -1.42}, "cells": [{"contact_face": "(100)", "contact_strains_percent": [2.1, 2.1], "area_angstrom2": 80.3, "formula": "Sb16Se47Y22Zn40", "electron_barrier_eV": -0.11, "hole_barrier_eV": 2.4, "interface_energy_J_per_m2": -0.33, "rough_electron_barriers_at_the_semiconductors_upper_and_lower_faces_from_the_field_in_its_middle_eV": [0.1, -0.32], "k_mesh": [4, 4, 1], "largest_force_eV_per_angstrom": 0.106, "relaxation_settled": true, "thickest_mixed_layer_angstrom": 2.9, "contact_atoms": 38, "contact_atoms_over_3.6_angstrom_from_the_semiconductors": 21, "structure_from_the_learned_potential": {"lattice_angstrom": [[4.007, 8.015, 0.0], [-8.015, 4.007, 0.0], [0.137, -4.842, 41.289]], "species": ["Se", "Se", "Y", "Y", "Sb", "Y", "Y", "Sb", "Zn", "Se", "Se", "Y", "Se", "Se", "Zn", "Zn", "Zn", "Zn", "Se", "Se", "Se", "Se", "Se", "Zn", "Zn", "Zn", "Zn", "Zn", "Se", "Se", "Se", "Se", "Se", "Zn", "Zn", "Zn", "Zn", "Zn", "Se", "Se", "Se", "Se", "Se", "Zn", "Zn", "Zn", "Zn", "Zn", "Se", "Se", "Se", "Se", "Se", "Zn", "Zn", "Zn", "Zn", "Zn", "Se", "Se", "Se", "Se", "Se", "Zn", "Zn", "Zn", "Zn", "Zn", "Se", "Se", "Se", "Se", "Se", "Zn", "Zn", "Zn", "Zn", "Zn", "Se", "Se", "Se", "Se", "Se", "Zn", "Zn", "Zn", "Zn", "Y", "Se", "Se", "Se", "Se", "Zn", "Sb", "Y", "Y", "Sb", "Y", "Y", "Se", "Se", "Y", "Y", "Y", "Y", "Sb", "Sb", "Sb", "Sb", "Y", "Y", "Y", "Y", "Sb", "Sb", "Sb", "Sb", "Y", "Y", "Y", "Y", "Sb", "Sb", "Sb", "Sb"], "cartesian_positions_angstrom": [[-1.747, 10.298, -14.604], [2.212, 8.166, -14.484], [-2.899, 3.264, -14.59], [-0.69, 7.117, -14.504], [0.345, 4.224, -14.629], [-6.573, 5.275, -14.519], [-4.589, 9.267, -14.464], [-3.676, 6.284, -14.343], [-0.638, 3.841, -12.239], [-2.911, 2.958, -11.854], [-7.29, 5.775, -11.729], [2.232, 8.46, -11.58], [-4.27, 9.924, -11.564], [-0.123, 6.246, -11.416], [-2.607, 10.038, -9.849], [1.89, 5.827, -9.9], [-6.33, 5.926, -9.59], [-1.592, 6.021, -9.508], [2.022, 8.007, -8.712], [-1.933, 3.905, -8.595], [-2.051, 8.118, -8.513], [-6.048, 7.953, -8.435], [-5.96, 3.886, -8.486], [0.071, 8.069, -7.134], [3.954, 8.002, -7.115], [-4.009, 8.002, -7.008], [-3.819, 3.994, -7.088], [-0.112, 4.026, -7.01], [0.016, 10.022, -5.694], [-4.008, 5.982, -5.688], [-4.019, 10.029, -5.688], [-0.005, 1.976, -5.694], [0.006, 6.068, -5.702], [2.004, 6.011, -4.25], [-2.004, 2.004, -4.25], [-2.004, 6.011, -4.25], [-2.004, 10.018, -4.25], [-6.011, 6.011, -4.25], [2.004, 8.014, -2.834], [-2.004, 4.007, -2.834], [-2.004, 8.014, -2.834], [-6.011, 4.007, -2.834], [-6.011, 8.014, -2.834], [-4.007, 8.014, -1.417], [0.0, 0.0, -1.417], [0.0, 4.007, -1.417], [0.0, 8.014, -1.417], [-4.007, 4.007, -1.417], [-4.007, 10.018, 0.0], [0.0, 2.004, 0.0], [0.0, 6.011, 0.0], [0.0, 10.018, 0.0], [-4.007, 6.011, 0.0], [-2.004, 6.011, 1.417], [-2.004, 10.018, 1.417], [-6.011, 6.011, 1.417], [2.004, 6.011, 1.417], [-2.004, 2.004, 1.417], [-2.004, 8.014, 2.834], [-6.011, 4.007, 2.834], [-6.011, 8.014, 2.834], [2.004, 8.014, 2.834], [-2.004, 4.007, 2.834], [0.0, 4.007, 4.25], [0.0, 8.014, 4.25], [-4.007, 4.007, 4.25], [-4.007, 8.014, 4.25], [0.0, 0.0, 4.25], [0.023, 6.003, 5.684], [0.024, 10.039, 5.715], [-4.015, 5.993, 5.682], [-4.039, 10.007, 5.69], [-0.005, 2.02, 5.71], [-2.021, 9.944, 7.014], [-1.999, 5.988, 7.024], [-6.0, 6.017, 7.06], [-1.98, 1.89, 7.117], [1.997, 6.16, 7.125], [-6.127, 3.957, 8.483], [-1.923, 7.93, 8.488], [1.988, 4.032, 8.536], [1.802, 8.058, 8.64], [-1.874, 4.131, 8.738], [-4.079, 3.953, 9.647], [-0.161, 0.467, 9.682], [-3.988, 8.34, 9.688], [0.352, 4.062, 10.327], [-1.86, 6.384, 10.917], [-0.28, 2.047, 11.499], [0.724, 6.087, 11.625], [-2.922, 8.746, 11.778], [-4.106, 4.763, 11.851], [-6.326, 5.47, 12.749], [-3.565, 11.486, 14.407], [1.283, 6.379, 14.411], [-2.725, 8.463, 14.529], [-5.674, 7.399, 14.529], [-0.672, 2.389, 14.615], [-4.422, 4.249, 14.696], [0.432, 9.402, 14.62], [-1.622, 5.401, 14.66], [-5.627, 7.378, 17.623], [-1.588, 5.43, 17.581], [-3.593, 11.441, 17.542], [0.394, 9.375, 17.579], [-0.632, 2.41, 17.609], [-4.582, 4.385, 17.659], [1.412, 6.399, 17.485], [-2.62, 8.417, 17.565], [-4.59, 4.396, 20.72], [-0.61, 2.401, 20.686], [-2.603, 8.398, 20.657], [1.4, 6.398, 20.603], [-3.605, 11.417, 20.61], [0.397, 9.402, 20.683], [-5.615, 7.401, 20.697], [-1.6, 5.405, 20.668], [0.408, 9.408, 23.759], [-3.641, 11.386, 23.638], [-1.614, 5.406, 23.752], [-5.61, 7.394, 23.767], [-2.621, 8.396, 23.763], [1.386, 6.372, 23.688], [-4.617, 4.408, 23.809], [-0.594, 2.409, 23.79]]}, "structure_relaxed_in_r2scan": {"lattice_angstrom": [[4.007, 8.015, 0.0], [-8.015, 4.007, 0.0], [0.139, -4.829, 41.286]], "species": ["Se", "Se", "Y", "Y", "Sb", "Y", "Y", "Sb", "Zn", "Se", "Se", "Y", "Se", "Se", "Zn", "Zn", "Zn", "Zn", "Se", "Se", "Se", "Se", "Se", "Zn", "Zn", "Zn", "Zn", "Zn", "Se", "Se", "Se", "Se", "Se", "Zn", "Zn", "Zn", "Zn", "Zn", "Se", "Se", "Se", "Se", "Se", "Zn", "Zn", "Zn", "Zn", "Zn", "Se", "Se", "Se", "Se", "Se", "Zn", "Zn", "Zn", "Zn", "Zn", "Se", "Se", "Se", "Se", "Se", "Zn", "Zn", "Zn", "Zn", "Zn", "Se", "Se", "Se", "Se", "Se", "Zn", "Zn", "Zn", "Zn", "Zn", "Se", "Se", "Se", "Se", "Se", "Zn", "Zn", "Zn", "Zn", "Y", "Se", "Se", "Se", "Se", "Zn", "Sb", "Y", "Y", "Sb", "Y", "Y", "Se", "Se", "Y", "Y", "Y", "Y", "Sb", "Sb", "Sb", "Sb", "Y", "Y", "Y", "Y", "Sb", "Sb", "Sb", "Sb", "Y", "Y", "Y", "Y", "Sb", "Sb", "Sb", "Sb"], "cartesian_positions_angstrom": [[-1.739, 10.254, -14.615], [2.235, 8.187, -14.51], [-2.866, 3.295, -14.609], [-0.772, 7.21, -14.605], [0.331, 4.263, -14.61], [-6.607, 5.26, -14.562], [-4.582, 9.247, -14.524], [-3.703, 6.281, -14.36], [-0.662, 3.822, -12.245], [-2.938, 2.961, -11.824], [-7.289, 5.78, -11.719], [2.233, 8.484, -11.688], [-4.268, 9.915, -11.526], [-0.096, 6.198, -11.358], [-2.582, 10.062, -9.884], [1.895, 5.813, -9.912], [-6.34, 5.926, -9.606], [-1.576, 6.01, -9.507], [2.023, 7.996, -8.68], [-1.952, 3.902, -8.546], [-2.047, 8.123, -8.493], [-6.049, 7.948, -8.4], [-5.97, 3.893, -8.451], [0.087, 8.073, -7.168], [3.93, 8.001, -7.134], [-4.004, 8.003, -7.013], [-3.845, 3.998, -7.08], [-0.115, 4.027, -7.002], [0.015, 10.013, -5.673], [-4.008, 5.99, -5.66], [-4.019, 10.032, -5.664], [-0.006, 1.971, -5.667], [0.005, 6.076, -5.68], [2.004, 6.011, -4.25], [-2.004, 2.004, -4.25], [-2.004, 6.011, -4.25], [-2.004, 10.018, -4.25], [-6.011, 6.011, -4.25], [2.004, 8.014, -2.834], [-2.004, 4.007, -2.834], [-2.004, 8.014, -2.834], [-6.011, 4.007, -2.834], [-6.011, 8.014, -2.834], [-4.007, 8.014, -1.417], [0.0, 0.0, -1.417], [0.0, 4.007, -1.417], [0.0, 8.014, -1.417], [-4.007, 4.007, -1.417], [-4.007, 10.018, 0.0], [0.0, 2.004, 0.0], [0.0, 6.011, 0.0], [0.0, 10.018, 0.0], [-4.007, 6.011, 0.0], [-2.004, 6.011, 1.417], [-2.004, 10.018, 1.417], [-6.011, 6.011, 1.417], [2.004, 6.011, 1.417], [-2.004, 2.004, 1.417], [-2.004, 8.014, 2.834], [-6.011, 4.007, 2.834], [-6.011, 8.014, 2.834], [2.004, 8.014, 2.834], [-2.004, 4.007, 2.834], [0.0, 4.007, 4.25], [0.0, 8.014, 4.25], [-4.007, 4.007, 4.25], [-4.007, 8.014, 4.25], [0.0, 0.0, 4.25], [0.032, 5.998, 5.654], [0.018, 10.03, 5.681], [-3.998, 5.997, 5.65], [-4.018, 10.006, 5.659], [-0.006, 2.016, 5.672], [-2.016, 9.844, 7.055], [-1.991, 5.992, 7.06], [-5.995, 6.006, 7.046], [-1.989, 1.956, 7.15], [2.02, 6.133, 7.127], [-6.118, 3.939, 8.428], [-1.823, 7.9, 8.497], [2.076, 4.009, 8.516], [1.832, 8.045, 8.581], [-1.854, 4.051, 8.597], [-4.03, 4.014, 9.546], [-0.143, 0.475, 9.658], [-3.868, 8.256, 9.681], [0.45, 4.1, 10.327], [-1.851, 6.272, 11.66], [-0.313, 2.103, 11.426], [0.864, 6.133, 11.536], [-2.855, 8.776, 11.767], [-4.232, 4.721, 11.766], [-6.408, 5.502, 12.754], [-3.626, 11.526, 14.376], [1.334, 6.425, 14.376], [-2.731, 8.567, 14.576], [-5.684, 7.432, 14.476], [-0.757, 2.407, 14.591], [-4.472, 4.303, 14.659], [0.398, 9.458, 14.572], [-1.668, 5.521, 14.482], [-5.648, 7.41, 17.576], [-1.624, 5.459, 17.552], [-3.624, 11.46, 17.524], [0.376, 9.416, 17.541], [-0.649, 2.445, 17.554], [-4.608, 4.417, 17.612], [1.369, 6.425, 17.451], [-2.631, 8.437, 17.563], [-4.622, 4.417, 20.671], [-0.625, 2.419, 20.635], [-2.623, 8.42, 20.644], [1.378, 6.417, 20.578], [-3.63, 11.43, 20.59], [0.383, 9.424, 20.64], [-5.63, 7.423, 20.653], [-1.622, 5.419, 20.627], [0.39, 9.426, 23.724], [-3.646, 11.41, 23.633], [-1.619, 5.423, 23.719], [-5.619, 7.418, 23.733], [-2.622, 8.416, 23.734], [1.377, 6.398, 23.669], [-4.627, 4.426, 23.763], [-0.602, 2.423, 23.723]]}}], "notes_on_the_results": {"notes": ["in cell 1 the two interfaces together are rich in the semiconductor's anions, as the search could choose among a face's endings and add atoms; a real contact with fewer to draw on could have another barrier", "the chemical potentials given are in the middle of the range that the two crystals allow; the search could add or remove atoms at those, as if from a reservoir, and the interface energy includes what that gained; had the two crystals been their only source, with pure elements left over, the same cells would give about 1.1 J/m², or less if those elements reacted in turn", "at electron barriers under 0.22 eV the Fermi level is inside r²SCAN's own conduction band, whose electrons may hold the barrier up", "in its cell the two crystals have mixed, so the interface isn't abrupt: the barrier there is that of the mixed layer found, and not of the contact's own crystal and face, and the interface energy includes the heat of that reaction, as far as this thin cell and short search let it go", "the calculated gap is 0.2 to 0.4 eV narrower than the measured one"]}, "run_times": ["structure search with the learned potential PET-MAD (125 atoms): 496 s on 16 vCPUs (AMD EPYC).", "r²SCAN relaxation in our DFT code (125 atoms): 299 s on 16 vCPUs (AMD EPYC).", "r²SCAN single point in our DFT code (125 atoms): 357 s on 60 vCPUs (AMD EPYC)."]}